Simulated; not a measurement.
{"formula": "Ba3(BH4)3(BO3)", "space_group": "Cmc2_1", "property": "electric field gradients and quadrupole couplings", "method": {"name": "r²SCAN", "program": "dft", "known_error": "In our tests on 74 crystals, 83 quadrupole couplings of various elements lay typically 10% from the measured ones, and within 25% four times in five, though small ones can be far off."}, "notes": ["The gradients are for atoms at rest. Vzz is the tensor's principal value of largest size. A coupling is the size of eQVzz/h, for the isotope's tabulated quadrupole moment Q (Stone, IAEA, INDC(NDS)-0833, 2021). A site's number counts its element's sites in the structure's order.", "Our tests had no ²H. Where water or a CH₃, NH₃ or NH₄ group turns, a measured coupling is an average, and can be far smaller.", "The remaining notes are on the crystal's structure and ground state.", "The gap in r²SCAN is typically 20 to 30% too narrow, by our tests."], "values": {"sites": {"Ba1": {"Vzz_1e21_V_per_m2": -21.2, "asymmetry": 0.56, "isotope": "137Ba", "quadrupole_coupling_size_MHz": 121, "highest_NQR_line_MHz": 63.6}, "Ba2": {"Vzz_1e21_V_per_m2": -19.6, "asymmetry": 0.33, "isotope": "137Ba", "quadrupole_coupling_size_MHz": 112, "highest_NQR_line_MHz": 56.9}, "H1": {"Vzz_1e21_V_per_m2": 1.75, "asymmetry": 0.14, "isotope": "2H", "quadrupole_coupling_size_MHz": 0.121, "highest_NQR_line_MHz": 0.095}, "H2": {"Vzz_1e21_V_per_m2": 1.79, "asymmetry": 0.05, "isotope": "2H", "quadrupole_coupling_size_MHz": 0.123, "highest_NQR_line_MHz": 0.094}, "H3": {"Vzz_1e21_V_per_m2": 1.79, "asymmetry": 0.08, "isotope": "2H", "quadrupole_coupling_size_MHz": 0.124, "highest_NQR_line_MHz": 0.095}, "H4": {"Vzz_1e21_V_per_m2": 1.81, "asymmetry": 0.08, "isotope": "2H", "quadrupole_coupling_size_MHz": 0.125, "highest_NQR_line_MHz": 0.096}, "H5": {"Vzz_1e21_V_per_m2": 1.76, "asymmetry": 0.05, "isotope": "2H", "quadrupole_coupling_size_MHz": 0.122, "highest_NQR_line_MHz": 0.093}, "H6": {"Vzz_1e21_V_per_m2": 1.77, "asymmetry": 0.14, "isotope": "2H", "quadrupole_coupling_size_MHz": 0.122, "highest_NQR_line_MHz": 0.096}, "H7": {"Vzz_1e21_V_per_m2": 1.79, "asymmetry": 0.07, "isotope": "2H", "quadrupole_coupling_size_MHz": 0.124, "highest_NQR_line_MHz": 0.095}, "B1": {"Vzz_1e21_V_per_m2": 2.6, "asymmetry": 0.0, "Vzz_axis": "at 88° to its shortest bond (to O)", "isotope": "11B", "quadrupole_coupling_size_MHz": 2.55, "highest_NQR_line_MHz": 1.28}, "B2": {"Vzz_1e21_V_per_m2": 0.142, "asymmetry": 0.8, "Vzz_axis": "towards a neighbouring H", "isotope": "11B", "quadrupole_coupling_size_MHz": 0.139, "highest_NQR_line_MHz": 0.077}, "B3": {"Vzz_1e21_V_per_m2": 0.087, "asymmetry": 0.27, "Vzz_axis": "at 23° to the line to its nearest atom, an H", "isotope": "11B", "quadrupole_coupling_size_MHz": 0.085, "highest_NQR_line_MHz": 0.043}, "O1": {"Vzz_1e21_V_per_m2": -5.72, "asymmetry": 0.61, "isotope": "17O", "quadrupole_coupling_size_MHz": 3.54, "highest_NQR_line_MHz": 0.999}, "O2": {"Vzz_1e21_V_per_m2": -5.63, "asymmetry": 0.63, "isotope": "17O", "quadrupole_coupling_size_MHz": 3.49, "highest_NQR_line_MHz": 0.981}}}, "structure": {"cell": {"a": 9.905, "b": 8.878, "c": 13.152}, "sites": [["Ba", "4a", 0, 0.0641, 0], ["Ba", "8b", 0.2343, 0.2233, 0.2665], ["H", "4a", 0, 0.3753, 0.7965], ["H", "4a", 0, 0.4054, 0.3247], ["H", "8b", 0.0991, 0.4861, 0.2022], ["H", "8b", 0.1272, 0.2257, 0.462], ["H", "8b", 0.1745, 0.3236, 0.9746], ["H", "8b", 0.1994, 0.1253, 0.5865], ["H", "8b", 0.239, 0.3424, 0.5572], ["B", "4a", 0, 0.003, 0.2741], ["B", "4a", 0, 0.5005, 0.7568], ["B", "8b", 0.2236, 0.2177, 0.5197], ["O", "4a", 0, 0.109, 0.1969], ["O", "8b", 0.1207, 0.0426, 0.817]], "relaxed_in": "r²SCAN", "starting_structure": "a guess, made by putting other elements into another crystal's structure, and relaxing or resizing it with learned potentials"}, "ground_state": {"method": "r²SCAN", "program": "dft", "energy_above_hull_meV_per_atom": 0, "magnetic_order": "none"}, "notes_on_the_results": {"notes": ["By Löwdin's projections, B1's p orbital along the axis of Vzz holds 0.57 electrons, and the two across it 0.65 each on average; B2's p orbital along the axis of Vzz holds 0.90 electrons, and the two across it 0.92 each on average; B3's p orbital along the axis of Vzz holds 0.92 electrons, and the two across it 0.92 each on average. These counts move charge from anions to cations, so they compare only between sites with like neighbours, and to about 0.03 electron. In our tests an imbalance of under 0.2 electron followed the gradient poorly."]}, "run_times": {"this_property": ["r²SCAN single point with electric field gradients (44 atoms, 72 k-points): 32 s on 16 vCPUs (Intel Xeon).", "r²SCAN single point (44 atoms, 72 k-points): 44 s on 16 vCPUs (Intel Xeon).", "Together these used 20 vCPU-minutes."]}}